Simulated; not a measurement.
{"formula": "FePd2Se2", "space_group": "Ibam", "property": "electric field gradients and quadrupole couplings", "method": {"name": "r²SCAN", "program": "dft", "known_error": "In our tests on 74 crystals, none a known magnet or with a U, 83 quadrupole couplings lay typically 10% from the measured ones, but small ones can be far off, and in four salts with nearly degenerate d orbitals Fe's Mössbauer splittings were mostly 1.6 to 3 times too large."}, "notes": ["The gradients are for atoms at rest. Vzz is the tensor's principal value of largest size.", "The remaining notes are on the crystal's structure and ground state.", "r²SCAN can give a metal moments that are too large, or that the real one lacks, and can choose the wrong order."], "caution": "Some of these results are doubtful; see the notes after them.", "values": {"sites": {"Fe": {"Vzz_1e21_V_per_m2": -5.29, "asymmetry": 0.7, "Vzz_axis": "along c (towards a neighbouring Fe)"}, "Pd": {"Vzz_1e21_V_per_m2": null}, "Se": {"Vzz_1e21_V_per_m2": -6.93, "asymmetry": 0.33}}}, "structure": {"cell": {"a": 6.147, "b": 10.888, "c": 4.985}, "sites": [["Fe", "4a", 0, 0, 0.25], ["Pd", "8j", 0.1249, 0.3907, 0], ["Se", "8j", 0.2185, 0.1453, 0]], "relaxed_in": "r²SCAN", "starting_structure": "a calculated one from the Materials Project"}, "ground_state": {"method": "r²SCAN", "program": "dft", "energy_above_hull_meV_per_atom": 90, "magnetic_order": "antiferromagnetic"}, "notes_on_the_results": {"notes": ["In 10²¹ V/m², Vzz comes out as −4.44 (asymmetry 0.61) at Pd. That isn't given as a value, since it's what is left of large parts that cancel, on which our codes have disagreed.", "By Löwdin's projections, Fe's d orbitals hold 6.70 electrons, and dxy + dx²−y² − (dxz + dyz)/2 − dz² is −0.15, with z along the axis of Vzz. These counts move charge from anions to cations, so they compare only between sites with like neighbours, and to about 0.03 electron. A positive imbalance makes Vzz more positive, but uneven p orbitals, which aren't counted, often outweigh it.", "At Se, a coarser mesh of k-points may change the gradient by up to a quarter, or by 0.04 × 10²¹ V/m² where it is small.", "The gradients are those of the magnetic state, whose order, uneven filling of the orbitals or slight distortion can give a site a gradient or an asymmetry that the structure's symmetry forbids. Where it makes a site's atoms differ, the largest is given. Vzz runs from −4.44 to −3.53 at Pd and from −6.93 to −5.44 at Se.", "The remaining notes are on the crystal's structure and ground state.", "In its magnetic order, a distortion strains the crystal by up to 0.5% and shifts atoms by up to 0.06 Å, which is averaged out in the structure that is given."]}, "run_times": {"this_property": ["r²SCAN single point with electric field gradients, 2 runs (20 atoms, spin-polarised): 2.1 min (320 k-points) and 21 min (640 k-points) on 16 vCPUs (AMD EPYC).", "r²SCAN single point (20 atoms, 320 k-points, spin-polarised): 2.9 min on 16 vCPUs (AMD EPYC).", "Together these used 7.1 vCPU-hours."]}}